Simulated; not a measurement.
{"formula": "MgCd4S5", "space_group": "R3m", "property": "point defect", "of": {"defect": "Mg on Cd's site", "site": ["Cd", "3a", 0, 0, 0.7991]}, "method": {"name": "HSE06 supercell at one k-point, with the atoms held where r²SCAN+rVV10 left them after a search in PBEsol, and corrected for its size", "program": "VASP 6.6.1, with our DFT code for the band gap and the permittivities, and pydefect 0.10.1 for the correction", "known_error": "This sort of defect wasn't checked systematically, but donors' levels deeper than 0.1 eV were 0.3 eV from measured ones on average, and anion vacancies' 0.5 eV."}, "notes": ["Charges from +2 to −2 were calculated, in a supercell of 70 atoms whose images lie 10.9 Å apart. There, at one mean-value k-point, away from Γ, VASP relaxed 17 defect structures with PBEsol, and then, with r²SCAN+rVV10, the best at each charge that the defect held. A relaxation stops, often at its first step in the second functional, once it is predicted to gain under 4 meV more in the first or 8 meV in the second, and that gain is counted. One that runs out of steps may have up to 50 meV left. The size correction (after Kumagai and Oba) uses a static permittivity of 8.2 to 8.3 by axis. Of three sites it is on the one that is lowest at a charge of 0, by 0.00 and 0.01 eV in PBEsol. Its other charges were started only there, and on another site its levels may differ. Of the four sites that Cd has, only three were calculated.", "VASP then ran HSE06 on one of the defect's structures and on the perfect cell, with the atoms held. Those are the states that were stable in r²SCAN or might become so, and the hybrid hasn't tested any other charge. The valence-band top is the perfect cell's highest level, moved by r²SCAN's step from its k-point to the true top, and the gap of 2.4 eV is HSE06's by our DFT code.", "An electron that might trap itself beside it wasn't sought. Places off the site weren't searched at a charge of 0, and so small an ion may lie lower at one. Only the nearest neighbours are listed, so longer bonds may be left out.", "The remaining notes are on the crystal's structure and ground state.", "The gap in r²SCAN+rVV10 is typically 20 to 30% too narrow, by our tests."], "values": {"host_band_gap_eV": 2.39, "stable_charges": [0], "transition_levels": []}, "structure": {"cell": {"a": 4.108, "c": 50.325}, "sites": [["Mg", "3a", 0, 0, 0], ["Cd", "3a", 0, 0, 0.2], ["Cd", "3a", 0, 0, 0.398], ["Cd", "3a", 0, 0, 0.6008], ["Cd", "3a", 0, 0, 0.7991], ["S", "3a", 0, 0, 0.1497], ["S", "3a", 0, 0, 0.3476], ["S", "3a", 0, 0, 0.5506], ["S", "3a", 0, 0, 0.7488], ["S", "3a", 0, 0, 0.9515]], "relaxed_in": "r²SCAN+rVV10", "starting_structure": "a calculated one from the Alexandria database"}, "ground_state": {"method": "r²SCAN+rVV10", "program": "our DFT code", "energy_above_hull_meV_per_atom": 16, "magnetic_order": "none"}, "notes_on_the_results": {"notes": ["The defect is neutral at every Fermi level, with no level found in the gap. No positive state was found to be stable in the gap. No negative state was found to be stable in the gap.", "Counting from the valence-band top, the study from r²SCAN+rVV10's energies, in the same gap, has no level in the gap.", "At a charge of 0, it has 4 S at 2.43 Å, where Cd had 4 S at 2.53 Å."]}, "run_times": {"this_property": ["Our DFT code, r²SCAN single point, 2 runs (10 atoms): 7 s (49 k-points) and 14 s (196 k-points) on 4 vCPUs (AMD EPYC).", "Our DFT code, r²SCAN single point with band energies, 3 runs (10 atoms): from 8 s (49 k-points, bands at 3 k-points) to 14 s (49 k-points, bands at 28 k-points) on 4 vCPUs (AMD EPYC), summing to 35 s.", "Our DFT code, HSE06 single point (10 atoms, 49 k-points): 30 s on 16 vCPUs (AMD EPYC).", "Our DFT code, r²SCAN DFPT Γ-point phonons, permittivity and Born charges with their ground state (10 atoms, 100 k-points, further k-points of its own for the field's response): 67 s on 16 vCPUs (AMD EPYC).", "pydefect, finite-size charge corrections, 16 runs: 2 to 4 s each on 4 vCPUs, summing to 38 s.", "Its runs, timed or not, include those on the perfect crystal, and the semilocal search for the defect's structures."]}}